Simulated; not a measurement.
{"formula": "Ga2Al2As2O9", "space_group": "Pbam", "property": "point defect", "of": {"defect": "V on As's site"}, "method": {"name": "r²SCAN supercell at one k-point, searched from several starting structures in PBEsol, relaxed in VASP, given its energies by single points in our DFT code, corrected for its size, and set against HSE06's band edges", "program": "VASP 6.6.1 for the supercells' structures, with our DFT code for their energies, our DFT code for the band edges and the permittivity, our DFT code for the search for higher spins, and pydefect 0.10.1 for the correction", "known_error": "Twenty-nine levels of Ti to Cu, nearly all in tetrahedral semiconductors, were 0.2 eV from measured ones on average, but both in gaps of over 3.5 eV were 0.8 too high; formation energies were 0.5 eV off for Schottky and Frenkel pairs, nearly all in halides, and a like calculation of neutral oxygen vacancies was 0.8 eV off. All those tests but the oxygen vacancies' had VASP's energies for the supercells, and not our DFT code's. For those energies the cells weren't relaxed again in our DFT code, which would usually change the energies only slightly. A capture's relaxation and emission peak are more sensitive to that."}, "notes": ["Charges from +2 to −4 were calculated, in a supercell of 60 atoms whose images lie 9.6 Å apart. There, at one mean-value k-point, away from Γ, VASP relaxed 37 defect structures with PBEsol, and then, with r²SCAN, the best at each charge that the defect held. A relaxation stops, often at its first step in the second functional, once it is predicted to gain under 4 meV more in the first or 8 meV in the second, and that gain is counted. One that runs out of steps may have up to 50 meV left. The size correction (after Kumagai and Oba) uses a static permittivity of 10.0 to 11.3 by axis.", "The remaining notes are on the crystal's structure and ground state.", "The gap in r²SCAN is typically 20 to 30% too narrow, by our tests."], "caution": "Some of these results are doubtful; see the notes after them.", "structure": {"cell": {"a": 7.787, "b": 7.935, "c": 5.645}, "sites": [["Ga", "4g", 0.1559, 0.3376, 0], ["Al", "4e", 0, 0, 0.245], ["As", "4h", 0.1892, 0.6851, 0.5], ["O", "2c", 0, 0.5, 0], ["O", "4g", 0.1177, 0.8988, 0], ["O", "4h", 0.1354, 0.9082, 0.5], ["O", "8i", 0.1501, 0.1942, 0.2664]], "relaxed_in": "r²SCAN", "starting_structure": "a guess, made by putting other elements into another crystal's structure, and relaxing or resizing it with learned potentials"}, "values": {"host_band_gap_eV": 5.0, "stable_charges": [2, 1, 0, -1, -2], "transition_levels": [{"charges": "+2/+1", "above_valence_band_eV": 0.76, "below_conduction_band_eV": 4.24}, {"charges": "+1/0", "above_valence_band_eV": 1.87, "below_conduction_band_eV": 3.13}, {"charges": "0/-1", "above_valence_band_eV": 3.69, "below_conduction_band_eV": 1.31}, {"charges": "-1/-2", "above_valence_band_eV": 4.04, "below_conduction_band_eV": 0.96}], "formation_energy_with_fermi_level_at_valence_band_top_eV": {"+2": -0.64, "+1": 0.12, "0": 1.99, "-1": 5.68, "-2": 9.72, "-3": 15.07}, "formation_energy_with_fermi_level_in_mid_gap_eV": 1.99, "growth_for_these_energies": {"favours_the_defect": "most", "chemical_potentials_from_elements_at_0_K_eV": {"V": -3.6, "As": 0.0}, "in_equilibrium_with": ["elemental As", "solid Ga₂O₃ from the Materials Project", "solid Al₂O₃ from the Materials Project", "solid V₆O₁₁ from the Materials Project"]}, "unpaired_electrons": {"+2": 0, "+1": 1, "0": 2, "-1": 1, "-2": 2}, "capture_of_a_carrier": {"charge_before": 1, "captures": "electron", "zero_phonon_line_eV": 3.13, "relaxation_energy_eV": 1.19, "mean_phonon_energy_meV": 82, "huang_rhys_factor": 14.5, "classical_barrier_to_nonradiative_capture_eV": 0.79, "emission_peak_if_radiative_eV": 1.94, "emission_width_at_300_K_eV": 0.77}}, "ground_state": {"method": "r²SCAN", "program": "our DFT code", "energy_above_hull_meV_per_atom": 0, "magnetic_order": "none"}, "notes_on_the_results": {"notes": ["Aligned by the mean electrostatic potential, HSE06's valence-band top lies 0.58 eV below r²SCAN's, and its conduction-band bottom 0.35 eV above r²SCAN's, whose gap is 4.07 eV with the supercell's settings. Unless it is said below, a deep level stays put while those edges move, so its depth changes by that edge's shift.", "The formation energies and levels are from single points in our DFT code with r²SCAN, at the same k-point, on the structures that VASP relaxed: the perfect cell's and the defect's at charges of +2, +1, 0, −1, −2, −3 and −4. The elements' energies are our DFT code's too, as the chemical potentials are. The structures, the spins, the orbitals that decide which states count and the relaxation that follows a capture are VASP's. So are r²SCAN's own gap and band edges above, and the energy by which the perfect crystal traps a carrier, which therefore compares only roughly with the energies here.", "At a charge of +2, it has 3 O at 1.71 Å, where As had 3 O at 1.82 Å. At a charge of +1, with one unpaired electron and 89% of the atoms' spin on one V, it has 3 O at 1.74 to 1.83 Å, where As had 3 O at 1.82 Å. At a charge of 0, with two unpaired electrons and 95% of the atoms' spin on one V, it has 3 O at 1.86 to 2.00 Å, where As had 3 O at 1.82 Å. At a charge of −1, with one unpaired electron and 88% of the atoms' spin on one V, it has 4 O at 1.65 to 1.93 Å, where As had 3 O at 1.82 Å, and one O atom has moved 2.3 Å towards the defect's site. At a charge of −2, with two unpaired electrons and 94% of the atoms' spin on one V, it has 4 O at 1.86 to 1.98 Å, where As had 3 O at 1.82 Å, and one O atom has moved 1.7 Å towards the defect's site.", "Where a closed shell's last filled and first empty orbitals lay close in energy and were at least partly localised, our DFT code relaxed it in r²SCAN both without spin and as a triplet. For the charge of −2, where they lay 0.21 eV apart, the triplet was then relaxed in VASP too, and there it lies 1.34 eV lower than the closed shell, and so takes its place. No state with opposed spins and no net moment was sought.", "At a charge of +1 the defect can capture an electron from the conduction-band bottom, which frees 3.13 eV. The atoms then move, by 2.5 amu^½ Å in mass-weighted distance, and give 1.19 eV to phonons, so the emission peaks at 1.94 eV. Of that relaxation, 0.41 eV is the correction for the cell's size, mostly for the ions' polarisation beyond it. The motion and its forces are only those within the cell. By the forces that set off that motion, the phonons' mean energy is 82 meV, and so the Huang–Rhys factor is 15. That makes the band 0.73 eV wide at half its height in the cold, and 0.77 eV at 300 K. The two states' parabolas cross 0.79 eV up, which is the classical barrier to capture without light. Any error in HSE06's gap passes into these energies. Stiff modes rule the phonons' mean energy, so the Huang–Rhys factor is a lower bound. This isn't the light of a transition within V's own d or f shells, which wasn't calculated. The electron is taken from its band's edge, though by this method it first traps itself in this crystal, by 0.58 eV, which would lower the zero-phonon line by as much. In our tests in GaN, this method's emission peaks were 0.15 to 0.9 eV too low.", "At a charge of −4 at least one starting structure didn't settle, or rearranged the whole cell, and is left out. Where V has a partly filled d or f shell, its levels are less sure, since r²SCAN misplaces such a shell.", "Where this defect's charge is −3 or −4, an atom has left its site, or a carrier lies some way off, so the defect has no clear centre. The size correction's point charge is then put at whichever of several places, among the defect's parts, makes the correction largest. One point charge describes so extended a defect only roughly, so those energies and their levels are less sure.", "O₂ is taken as no richer than at 1000 K and 1 bar, and all else is at 0 K. With the Fermi level less than 0.32 eV above the valence-band top, or near enough to the conduction-band bottom, its energy may be below zero, and if so it would form until it had pushed the Fermi level back.", "The size correction reaches 1.7 eV, so the energy at a charge of −3 is less sure. By this method, the last hole at a charge of +2 is bound hardly more deeply, if at all, than one that traps itself in the perfect crystal, which gains 0.68 eV with its self-interaction avoided. So it may belong or pass to the host, and that charge may not be stable. Only the nearest neighbours are listed, so longer bonds may be left out. HSE06 often makes so wide a gap too narrow, by a few tenths of an eV or, in the widest, by over 2 eV, so levels may lie further from one edge or both than is given, and one just inside the true gap may be missed. The edges' error also passes into the formation energies of charged states, and of those with a shallow or localised carrier.", "At one or more charges, the potentials at the distant atoms, on which the correction for the supercell's size is aligned, disagree among themselves. So that correction is unusually uncertain there, and the values that it's likeliest to spoil aren't given."]}, "run_times": {"this_property": ["Our DFT code, r²SCAN single point (30 atoms, 24 k-points): 20 s on 4 vCPUs (Intel Xeon).", "Our DFT code, HSE06 single point with band energies (30 atoms, 16 k-points, bands at 2 k-points): 2.4 min on 16 vCPUs (Intel Xeon).", "Our DFT code, r²SCAN single point with band energies (30 atoms, 54 k-points, bands at 4 k-points): 34 s on 4 vCPUs (Intel Xeon).", "Our DFT code, r²SCAN DFPT Γ-point phonons, permittivity and Born charges with their ground state (30 atoms, 24 k-points, further k-points of its own for the field's response): 80 s on 16 vCPUs (Intel Xeon).", "pydefect, finite-size charge corrections, 41 runs: 2 to 4 s each on 4 vCPUs, summing to 91 s.", "Our DFT code, r²SCAN relaxation of a supercell's atoms, to compare its spins, 2 runs (60 atoms, 1 k-point): 33 s (3 steps) and 3.5 min (spin-polarised, 6 steps) on 4 vCPUs (Intel Xeon).", "Our DFT code, r²SCAN single point, 8 runs (60 atoms, 1 k-point): from 15 s to 63 s (spin-polarised, charged cell) on 4 vCPUs (Intel Xeon), summing to 5.3 min.", "Its runs, timed or not, include those on the perfect crystal, and any on an element, but not those behind its hull of competing phases."]}}